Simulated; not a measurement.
{"formula": "Ni3Ga2Al", "space_group": "P-3m1", "property": "Bader charges", "method": {"name": "r²SCAN, with Bader's analysis of the density", "program": "our DFT code", "known_error": "In our tests on over 100 crystals, our DFT code's and VASP's mean charges of an element differed by 0.01 e in the median, and by about 0.3 e at most, in perchlorates, where our DFT code's match a calculation with all the electrons."}, "notes": ["Sites are numbered by element in the order of the structure's list, and are given only where an element's atoms differ by 0.05 e or more.", "A Bader charge is not an oxidation state: in a salt it's usually smaller, and in an alloy it also counts how the atoms share the space.", "Our own script averages the atoms' charges, and gives any maximum of the density on a bond between two like atoms of a non-metal or metalloid to those atoms.", "Electrons between the atoms, as in an electride, count as an atom's unless the density has a maximum there."], "values": {"mean_charges_e": {"Ni": -0.79, "Ga": 0.26, "Al": 1.87}, "charges_of_unlike_sites_e": {"Ni1": -0.68, "Ni2": -0.85}, "mean_basin_volumes_Å3": {"Ni": 13.7, "Ga": 12.1, "Al": 5.9}}, "structure": {"cell": {"a": 4.061, "c": 4.976}, "sites": [["Ni", "1a", 0, 0, 0], ["Ni", "2d", "1/3", "2/3", 0.3293], ["Ga", "2d", "1/3", "2/3", 0.8275], ["Al", "1b", 0, 0, 0.5]], "relaxed_in": "r²SCAN", "starting_structure": "a calculated one from the Alexandria database"}, "ground_state": {"method": "r²SCAN", "program": "our DFT code", "energy_above_hull_meV_per_atom": 24, "magnetic_order": "none"}, "run_times": {"this_property": ["Our DFT code, r²SCAN single point with Bader charges (6 atoms, 1,152 k-points): 18 s on 4 vCPUs (AMD EPYC)."]}}